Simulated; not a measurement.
{"material": "Ti₂Pd₃ on SiGe(110)", "family": "metallic compounds on silicon and germanium", "design": {"semiconductor": "SiGe", "face": "(110)", "contact": "Ti2Pd3"}, "name": "Ti₂Pd₃ on SiGe(110)", "semiconductor": "SiGe", "semiconductor_face": "(110)", "contact": "Ti2Pd3", "contact_structure": "relaxed from COD 1522188", "contact_space_group": "Cmcm", "spin": "none, so any magnetic order is left out", "terminating_element": null, "segregated_element": null, "method": "Periodic cells of alternating semiconductor and contact, each with two interfaces and its own orientation of the contact, which takes the strain. The learned potential PET-MAD chose each cell's endings and arrangement. Our DFT code then relaxed all but the semiconductor's middle in r²SCAN (PAW, 480 eV). A barrier joins r²SCAN's Fermi level to the bulk's HSE06 band edges through the electrostatic potential in that middle, with spin–orbit coupling in the valence edge. It and the interface energy are means of the cell's two interfaces. The interface energy is against the bulk semiconductor and the strained contact, whose strain energy is the learned potential's, at the chemical potentials given, which are in the middle of any range that is left free, and against the pure element for any added atoms. That with no reservoir has each cell at the potentials that favour it least, of those that the two crystals allow. A relaxation has settled once its forces are under 0.12 eV/Å and the next step promises under 0.03 eV, or once they are under 0.35 eV/Å and two steps have gained under 0.03 eV.", "check_against_measurements": {"summary": "This method failed its comparison with measurements on such contacts. Against published barriers of 12 compound contacts on Si and Ge, half of them sputtered nitrides and most with one reading, it was 0.30 eV off (root mean square). The difference between two contacts was 0.36 eV off, which is worse than the 0.26 eV of predicting none, and had the right sign in only 7 of 18 pairs that differ by 0.2 eV or more. Three of the nitrides, including the worst miss, had an amorphous layer at the interface, which the calculation lacks, but it fails without them too. SiGe and interface energies are unchecked. So these values are this method's, and aren't known to be a real contact's.", "properties": {}}, "notes": ["every interface is clean and at 0 K; the search lets the outer 3 to 4 Å of each crystal mix, which for a reactive metal can take up most or all of the contact, as that may be only 11 Å thick", "the search is short and can miss the lowest arrangement, and the barriers have no image lowering or band bending", "the k-mesh is shifted to leave out the zone's centre, so states at a band's very edge aren't sampled; a negative barrier means that the Fermi level lies in the band, and its size is rough", "VASP supplied the band edges' small steps from the k-mesh to the true extrema, and the spin–orbit shift", "SiGe is an ordered crystal, which stands for the alloy with equal parts"], "electron_barrier_eV": 0.69, "hole_barrier_eV": 0.34, "hse06_band_gap_eV": 1.03, "interface_energy_J_per_m2": 0.08, "interface_energy_with_no_reservoir_J_per_m2": 0.54, "values_are": "means over the cells", "cells_without_a_result": 0, "barrier_standard_error_eV": 0.1, "barrier_standard_error_is": "from the 0.14 eV by which such a contact's cells usually scatter", "chemical_potentials_against_the_elements_eV": {"Si": 0.01, "Ge": 0.01, "Ti": -0.79, "Pd": -0.52}, "cells": [{"contact_face": "(100)", "contact_strains_percent": [5.9, -4.9], "area_angstrom2": 108.7, "formula": "Ge65Pd70Si65Ti40", "electron_barrier_eV": 0.69, "hole_barrier_eV": 0.35, "interface_energy_J_per_m2": 0.0, "k_mesh": [4, 2, 1], "largest_force_eV_per_angstrom": 0.057, "relaxation_settled": true, "thickest_mixed_layer_angstrom": 0.0, "contact_atoms": 110, "contact_atoms_over_3.6_angstrom_from_the_semiconductors": 70, "structure_from_the_learned_potential": {"lattice_angstrom": [[3.921, 5.545, 0.0], [-11.762, 11.089, 0.0], [2.325, -2.275, 40.835]], "species": ["Pd", "Pd", "Pd", "Pd", "Pd", "Pd", "Pd", "Pd", "Pd", "Pd", "Ti", "Ti", "Ti", "Ti", "Ti", "Ti", "Ti", "Ti", "Ti", "Ti", "Pd", "Pd", "Pd", "Pd", "Pd", "Pd", "Pd", "Pd", "Pd", "Pd", "Si", "Ge", "Ge", "Si", "Si", "Si", "Si", "Ge", "Ge", "Ge", "Ge", "Si", "Ge", "Si", "Si", "Ge", "Si", "Ge", "Ge", "Si", "Si", "Si", "Si", "Ge", "Si", "Ge", "Ge", "Ge", "Si", "Ge", "Si", "Si", "Si", "Si", "Si", "Ge", "Ge", "Ge", "Ge", "Ge", "Si", "Si", "Si", "Si", "Si", "Ge", "Ge", "Ge", "Ge", "Ge", "Si", "Si", "Si", "Si", "Si", "Ge", "Ge", "Ge", "Ge", "Ge", "Si", "Si", "Si", "Si", "Si", "Ge", "Ge", "Ge", "Ge", "Ge", "Si", "Si", "Si", "Si", "Si", "Ge", "Ge", "Ge", "Ge", "Ge", "Si", "Si", "Si", "Si", "Si", "Ge", "Ge", "Ge", "Ge", "Ge", "Si", "Si", "Si", "Si", "Si", "Ge", "Ge", "Ge", "Ge", "Ge", "Ge", "Si", "Ge", "Ge", "Ge", "Ge", "Si", "Si", "Si", "Si", "Si", "Si", "Si", "Ge", "Si", "Ge", "Ge", "Si", "Ge", "Ge", "Ge", "Ge", "Ge", "Ge", "Si", "Si", "Si", "Ge", "Si", "Si", "Pd", "Pd", "Pd", "Pd", "Pd", "Pd", "Pd", "Pd", "Pd", "Pd", "Ti", "Ti", "Ti", "Ti", "Ti", "Ti", "Ti", "Ti", "Ti", "Ti", "Pd", "Pd", "Pd", "Pd", "Pd", "Pd", "Pd", "Pd", "Pd", "Pd", "Pd", "Pd", "Pd", "Pd", "Pd", "Pd", "Pd", "Pd", "Pd", "Pd", "Ti", "Ti", "Ti", "Ti", "Ti", "Ti", "Ti", "Ti", "Ti", "Ti", "Pd", "Pd", "Pd", "Pd", "Pd", "Pd", "Pd", "Pd", "Pd", "Pd", "Ti", "Ti", "Ti", "Ti", "Ti", "Ti", "Ti", "Ti", "Ti", "Ti", "Pd", "Pd", "Pd", "Pd", "Pd", "Pd", "Pd", "Pd", "Pd", "Pd"], "cartesian_positions_angstrom": [[2.196, 4.923, -16.166], [-0.169, 2.058, -16.162], [-5.512, 5.294, -16.017], [-8.749, 11.571, -16.047], [-6.414, 9.919, -16.012], [-4.261, 12.708, -15.999], [-0.924, 6.557, -16.03], [-3.227, 8.244, -15.978], [-2.604, 3.855, -16.036], [-7.108, 14.199, -15.999], [-5.768, 7.667, -14.995], [-9.56, 13.728, -14.986], [-0.2, 4.328, -14.97], [1.522, 7.116, -14.924], [-11.293, 10.937, -14.892], [-3.908, 10.438, -14.784], [-3.09, 5.963, -14.594], [-8.651, 9.354, -14.618], [-6.592, 12.115, -14.518], [-1.054, 8.764, -14.448], [-5.534, 5.701, -13.319], [-3.952, 12.699, -13.282], [-9.302, 11.738, -13.323], [-6.173, 9.653, -13.282], [-0.448, 6.306, -13.305], [-3.799, 8.162, -13.24], [2.087, 5.05, -13.315], [-0.106, 1.897, -13.31], [-2.118, 3.861, -13.237], [-7.71, 14.129, -13.219], [1.508, 7.292, -12.193], [-3.926, 10.416, -12.065], [-11.274, 10.71, -12.08], [-5.814, 7.684, -11.977], [-5.765, 13.61, -11.973], [-9.795, 13.784, -12.018], [-4.046, 4.403, -11.963], [-1.696, 8.004, -11.888], [-8.175, 10.0, -11.858], [-0.017, 4.252, -11.884], [-5.881, 12.499, -9.822], [-3.936, 5.474, -9.845], [1.885, 6.825, -9.835], [-7.873, 11.172, -9.782], [-3.922, 11.12, -9.774], [-9.736, 12.704, -9.784], [-11.66, 11.27, -9.781], [-1.949, 6.816, -9.753], [-5.856, 6.914, -9.72], [-0.028, 5.381, -9.732], [-1.998, 2.708, -7.883], [-5.874, 13.878, -7.865], [-1.962, 8.276, -7.856], [-7.78, 15.325, -7.867], [-5.886, 8.343, -7.828], [-7.846, 9.728, -7.857], [-3.927, 4.118, -7.865], [-3.91, 9.678, -7.859], [-9.744, 13.955, -7.791], [-0.031, 4.075, -7.77], [-7.826, 11.09, -5.881], [-3.929, 5.524, -5.901], [-3.916, 11.084, -5.896], [-11.736, 11.12, -5.878], [-0.024, 5.532, -5.87], [-5.871, 12.486, -5.896], [-1.975, 6.923, -5.874], [-5.879, 6.931, -5.881], [-9.765, 12.497, -5.88], [1.947, 6.91, -5.888], [-5.881, 13.861, -3.921], [-1.96, 8.317, -3.921], [-5.881, 8.317, -3.921], [-9.802, 13.861, -3.921], [-1.96, 2.772, -3.921], [-7.841, 9.703, -3.921], [-3.921, 4.158, -3.921], [-3.921, 9.703, -3.921], [-7.841, 15.248, -3.921], [0.0, 4.158, -3.921], [-7.841, 11.089, -1.96], [-3.921, 5.545, -1.96], [-3.921, 11.089, -1.96], [0.0, 0.0, -1.96], [0.0, 5.545, -1.96], [-5.881, 12.475, -1.96], [-1.96, 6.931, -1.96], [-5.881, 6.931, -1.96], [-9.802, 12.475, -1.96], [1.96, 6.931, -1.96], [-5.881, 13.861, 0.0], [-1.96, 8.317, 0.0], [-5.881, 8.317, 0.0], [-9.802, 13.861, 0.0], [-1.96, 2.772, 0.0], [-7.841, 9.703, 0.0], [-3.921, 4.158, 0.0], [-3.921, 9.703, 0.0], [-7.841, 15.248, 0.0], [0.0, 4.158, 0.0], [-7.841, 11.089, 1.96], [-3.921, 5.545, 1.96], [-3.921, 11.089, 1.96], [-11.762, 11.089, 1.96], [0.0, 5.545, 1.96], [-5.881, 12.475, 1.96], [-1.96, 6.931, 1.96], [-5.881, 6.931, 1.96], [-9.802, 12.475, 1.96], [1.96, 6.931, 1.96], [-5.881, 13.861, 3.921], [-1.96, 8.317, 3.921], [-5.881, 8.317, 3.921], [1.96, 2.772, 3.921], [-1.96, 2.772, 3.921], [-7.841, 9.703, 3.921], [-3.921, 4.158, 3.921], [-3.921, 9.703, 3.921], [-7.841, 15.248, 3.921], [0.0, 4.158, 3.921], [-7.86, 11.071, 5.898], [-3.902, 5.575, 5.878], [-3.951, 11.075, 5.87], [-11.758, 11.087, 5.886], [0.012, 5.549, 5.881], [-5.901, 12.465, 5.883], [-1.929, 6.949, 5.878], [-5.905, 6.912, 5.893], [-9.806, 12.483, 5.894], [1.97, 6.942, 5.9], [-3.964, 9.611, 7.765], [-1.912, 8.404, 7.789], [-7.831, 15.218, 7.833], [-7.882, 9.67, 7.864], [-3.861, 4.222, 7.86], [-0.008, 4.196, 7.864], [-9.816, 13.896, 7.849], [-1.947, 2.785, 7.876], [-5.943, 8.263, 7.884], [-5.899, 13.802, 7.878], [-3.964, 10.91, 9.727], [-3.829, 5.712, 9.766], [-7.824, 16.646, 9.741], [-1.905, 7.15, 9.784], [-0.035, 5.629, 9.802], [-9.816, 12.508, 9.782], [-5.966, 6.808, 9.818], [-7.903, 11.045, 9.831], [-5.886, 12.348, 9.802], [1.974, 6.938, 9.836], [-3.94, 9.763, 11.868], [-0.211, 4.427, 11.873], [-8.053, 9.801, 11.896], [-7.63, 15.777, 11.968], [-5.698, 13.392, 11.96], [-1.944, 8.223, 12.018], [-1.813, 2.509, 11.991], [-3.449, 5.15, 12.064], [-9.976, 13.317, 12.07], [-6.308, 7.238, 12.182], [0.153, 8.574, 13.228], [-6.022, 9.357, 13.241], [-7.754, 13.618, 13.193], [-4.018, 7.4, 13.298], [-4.378, 11.822, 13.269], [1.893, 4.347, 13.249], [-1.84, 10.557, 13.305], [-1.447, 6.173, 13.296], [-0.248, 1.292, 13.298], [-9.528, 11.216, 13.309], [-8.914, 8.739, 14.445], [-0.816, 3.714, 14.488], [-7.023, 11.465, 14.544], [1.192, 6.536, 14.582], [-3.443, 5.354, 14.875], [-6.326, 7.078, 14.913], [-7.798, 15.884, 14.864], [-9.785, 13.201, 14.907], [-4.125, 9.824, 14.948], [-1.714, 8.128, 14.987], [-3.191, 3.102, 16.017], [-6.553, 9.363, 16.013], [-4.868, 12.046, 15.998], [-0.979, 5.911, 16.026], [-7.205, 13.694, 15.974], [1.374, 4.31, 16.001], [-0.371, 1.592, 16.008], [-9.382, 10.834, 15.998], [-1.726, 10.416, 16.153], [-4.097, 7.554, 16.154], [-8.829, 8.72, 17.615], [-4.12, 9.891, 17.634], [-3.28, 5.419, 17.648], [1.34, 6.524, 17.63], [-9.632, 13.182, 17.553], [-7.183, 11.482, 17.61], [-6.468, 7.018, 17.642], [-1.688, 8.086, 17.662], [-0.914, 3.696, 17.645], [-7.963, 15.891, 17.548], [-9.484, 10.912, 18.824], [-4.819, 12.023, 18.898], [-4.014, 7.588, 18.919], [-3.218, 3.156, 18.873], [1.496, 4.256, 18.824], [-6.529, 9.285, 18.844], [-1.809, 10.394, 18.917], [-1.012, 5.942, 18.925], [-0.263, 1.509, 18.856], [-7.322, 13.731, 18.819], [-8.744, 8.807, 20.396], [-4.034, 9.915, 20.431], [-3.246, 5.474, 20.442], [1.45, 6.597, 20.409], [-9.532, 13.24, 20.368], [-7.294, 11.379, 20.38], [-6.509, 6.94, 20.438], [-1.795, 8.054, 20.466], [-1.013, 3.609, 20.432], [-8.078, 15.824, 20.372], [-6.505, 9.268, 21.923], [-1.832, 10.382, 21.993], [-1.047, 5.96, 22.01], [-0.258, 1.526, 21.96], [-7.307, 13.712, 21.893], [-9.52, 10.901, 21.903], [-4.796, 12.018, 21.981], [-4.008, 7.576, 21.989], [-3.229, 3.143, 21.972], [1.442, 4.259, 21.907], [-8.767, 8.73, 23.204], [-4.13, 9.843, 23.194], [-3.361, 5.407, 23.254], [1.38, 6.501, 23.184], [-9.626, 13.21, 23.175], [-7.217, 11.419, 23.168], [-6.416, 7.024, 23.238], [-1.707, 8.11, 23.283], [-0.952, 3.716, 23.237], [-8.043, 15.881, 23.166]]}, "structure_relaxed_in_r2scan": {"lattice_angstrom": [[3.921, 5.545, 0.0], [-11.762, 11.089, 0.0], [2.341, -2.268, 40.777]], "species": ["Pd", "Pd", "Pd", "Pd", "Pd", "Pd", "Pd", "Pd", "Pd", "Pd", "Ti", "Ti", "Ti", "Ti", "Ti", "Ti", "Ti", "Ti", "Ti", "Ti", "Pd", "Pd", "Pd", "Pd", "Pd", "Pd", "Pd", "Pd", "Pd", "Pd", "Si", "Ge", "Ge", "Si", "Si", "Si", "Si", "Ge", "Ge", "Ge", "Ge", "Si", "Ge", "Si", "Si", "Ge", "Si", "Ge", "Ge", "Si", "Si", "Si", "Si", "Ge", "Si", "Ge", "Ge", "Ge", "Si", "Ge", "Si", "Si", "Si", "Si", "Si", "Ge", "Ge", "Ge", "Ge", "Ge", "Si", "Si", "Si", "Si", "Si", "Ge", "Ge", "Ge", "Ge", "Ge", "Si", "Si", "Si", "Si", "Si", "Ge", "Ge", "Ge", "Ge", "Ge", "Si", "Si", "Si", "Si", "Si", "Ge", "Ge", "Ge", "Ge", "Ge", "Si", "Si", "Si", "Si", "Si", "Ge", "Ge", "Ge", "Ge", "Ge", "Si", "Si", "Si", "Si", "Si", "Ge", "Ge", "Ge", "Ge", "Ge", "Si", "Si", "Si", "Si", "Si", "Ge", "Ge", "Ge", "Ge", "Ge", "Ge", "Si", "Ge", "Ge", "Ge", "Ge", "Si", "Si", "Si", "Si", "Si", "Si", "Si", "Ge", "Si", "Ge", "Ge", "Si", "Ge", "Ge", "Ge", "Ge", "Ge", "Ge", "Si", "Si", "Si", "Ge", "Si", "Si", "Pd", "Pd", "Pd", "Pd", "Pd", "Pd", "Pd", "Pd", "Pd", "Pd", "Ti", "Ti", "Ti", "Ti", "Ti", "Ti", "Ti", "Ti", "Ti", "Ti", "Pd", "Pd", "Pd", "Pd", "Pd", "Pd", "Pd", "Pd", "Pd", "Pd", "Pd", "Pd", "Pd", "Pd", "Pd", "Pd", "Pd", "Pd", "Pd", "Pd", "Ti", "Ti", "Ti", "Ti", "Ti", "Ti", "Ti", "Ti", "Ti", "Ti", "Pd", "Pd", "Pd", "Pd", "Pd", "Pd", "Pd", "Pd", "Pd", "Pd", "Ti", "Ti", "Ti", "Ti", "Ti", "Ti", "Ti", "Ti", "Ti", "Ti", "Pd", "Pd", "Pd", "Pd", "Pd", "Pd", "Pd", "Pd", "Pd", "Pd"], "cartesian_positions_angstrom": [[2.193, 4.94, -16.154], [-0.196, 2.046, -16.147], [-5.564, 5.338, -16.011], [-8.77, 11.583, -16.04], [-6.453, 9.89, -15.997], [-4.151, 12.714, -16.014], [-0.928, 6.548, -16.007], [-3.237, 8.243, -15.951], [-2.571, 3.843, -16.013], [-7.21, 14.226, -16.01], [-5.744, 7.702, -14.947], [-9.591, 13.724, -14.982], [-0.2, 4.337, -14.953], [1.502, 7.114, -14.9], [-11.284, 10.945, -14.872], [-3.934, 10.432, -14.776], [-3.111, 5.945, -14.571], [-8.67, 9.349, -14.618], [-6.583, 12.152, -14.546], [-1.061, 8.77, -14.428], [-5.587, 5.698, -13.293], [-3.968, 12.673, -13.274], [-9.258, 11.735, -13.309], [-6.165, 9.725, -13.245], [-0.47, 6.295, -13.275], [-3.778, 8.142, -13.207], [2.069, 5.024, -13.312], [-0.095, 1.918, -13.3], [-2.13, 3.835, -13.218], [-7.708, 14.148, -13.209], [1.558, 7.242, -12.191], [-3.923, 10.394, -12.062], [-11.308, 10.745, -12.096], [-5.83, 7.722, -11.99], [-5.79, 13.547, -11.978], [-9.78, 13.772, -12.011], [-4.028, 4.474, -11.975], [-1.652, 8.083, -11.871], [-8.23, 9.914, -11.84], [-0.024, 4.227, -11.873], [-5.899, 12.465, -9.814], [-3.921, 5.517, -9.84], [1.885, 6.81, -9.823], [-7.874, 11.111, -9.768], [-3.918, 11.109, -9.768], [-9.726, 12.688, -9.784], [-11.654, 11.263, -9.773], [-1.932, 6.869, -9.742], [-5.872, 6.932, -9.732], [-0.029, 5.381, -9.724], [-2.005, 2.709, -7.873], [-5.887, 13.859, -7.858], [-1.952, 8.305, -7.83], [-7.781, 15.321, -7.862], [-5.882, 8.338, -7.815], [-7.854, 9.705, -7.835], [-3.915, 4.146, -7.864], [-3.914, 9.684, -7.843], [-9.741, 13.947, -7.788], [-0.038, 4.072, -7.768], [-7.835, 11.085, -5.876], [-3.923, 5.534, -5.895], [-3.919, 11.086, -5.89], [-11.737, 11.118, -5.881], [-0.022, 5.526, -5.868], [-5.879, 12.48, -5.891], [-1.966, 6.928, -5.872], [-5.879, 6.931, -5.878], [-9.768, 12.499, -5.877], [1.946, 6.908, -5.889], [-5.881, 13.861, -3.921], [-1.96, 8.317, -3.921], [-5.881, 8.317, -3.921], [-9.802, 13.861, -3.921], [-1.96, 2.772, -3.921], [-7.841, 9.703, -3.921], [-3.921, 4.158, -3.921], [-3.921, 9.703, -3.921], [-7.841, 15.248, -3.921], [0.0, 4.158, -3.921], [-7.841, 11.089, -1.96], [-3.921, 5.545, -1.96], [-3.921, 11.089, -1.96], [0.0, 0.0, -1.96], [0.0, 5.545, -1.96], [-5.881, 12.475, -1.96], [-1.96, 6.931, -1.96], [-5.881, 6.931, -1.96], [-9.802, 12.475, -1.96], [1.96, 6.931, -1.96], [-5.881, 13.861, 0.0], [-1.96, 8.317, 0.0], [-5.881, 8.317, 0.0], [-9.802, 13.861, 0.0], [-1.96, 2.772, 0.0], [-7.841, 9.703, 0.0], [-3.921, 4.158, 0.0], [-3.921, 9.703, 0.0], [-7.841, 15.248, 0.0], [0.0, 4.158, 0.0], [-7.841, 11.089, 1.96], [-3.921, 5.545, 1.96], [-3.921, 11.089, 1.96], [-11.762, 11.089, 1.96], [0.0, 5.545, 1.96], [-5.881, 12.475, 1.96], [-1.96, 6.931, 1.96], [-5.881, 6.931, 1.96], [-9.802, 12.475, 1.96], [1.96, 6.931, 1.96], [-5.881, 13.861, 3.921], [-1.96, 8.317, 3.921], [-5.881, 8.317, 3.921], [1.96, 2.772, 3.921], [-1.96, 2.772, 3.921], [-7.841, 9.703, 3.921], [-3.921, 4.158, 3.921], [-3.921, 9.703, 3.921], [-7.841, 15.248, 3.921], [0.0, 4.158, 3.921], [-7.854, 11.067, 5.892], [-3.9, 5.569, 5.882], [-3.95, 11.066, 5.871], [-11.764, 11.078, 5.896], [0.003, 5.537, 5.877], [-5.898, 12.464, 5.881], [-1.93, 6.95, 5.876], [-5.9, 6.901, 5.886], [-9.806, 12.47, 5.879], [1.96, 6.931, 5.891], [-3.966, 9.605, 7.766], [-1.907, 8.393, 7.79], [-7.84, 15.215, 7.851], [-7.857, 9.655, 7.841], [-3.868, 4.224, 7.861], [-0.018, 4.155, 7.837], [-9.811, 13.874, 7.818], [-1.972, 2.766, 7.858], [-5.931, 8.238, 7.874], [-5.893, 13.813, 7.862], [-3.961, 10.898, 9.73], [-3.82, 5.703, 9.778], [-7.852, 16.642, 9.773], [-1.893, 7.129, 9.786], [-0.038, 5.558, 9.772], [-9.81, 12.463, 9.733], [-5.967, 6.791, 9.825], [-7.875, 11.024, 9.798], [-5.877, 12.372, 9.794], [1.933, 6.915, 9.814], [-3.943, 9.734, 11.875], [-0.386, 4.355, 11.844], [-8.058, 9.819, 11.9], [-7.837, 15.941, 12.075], [-5.671, 13.39, 11.97], [-1.937, 8.198, 12.018], [-1.872, 2.447, 11.979], [-3.472, 5.174, 12.102], [-9.76, 13.243, 11.996], [-6.27, 7.221, 12.197], [0.131, 8.576, 13.219], [-6.04, 9.354, 13.242], [-7.701, 13.69, 13.186], [-4.01, 7.428, 13.311], [-4.37, 11.804, 13.26], [1.668, 4.15, 13.262], [-1.855, 10.538, 13.327], [-1.421, 6.166, 13.32], [-0.064, 1.575, 13.29], [-9.528, 11.233, 13.319], [-8.898, 8.755, 14.406], [-0.833, 3.779, 14.63], [-7.011, 11.486, 14.54], [1.241, 6.575, 14.554], [-3.447, 5.365, 14.884], [-6.332, 7.092, 14.912], [-7.849, 15.964, 14.79], [-9.668, 13.219, 14.969], [-4.121, 9.84, 14.96], [-1.742, 8.147, 15.003], [-3.275, 3.102, 16.024], [-6.5, 9.366, 16.013], [-4.849, 12.058, 15.998], [-0.943, 5.996, 16.058], [-7.175, 13.762, 15.945], [1.385, 4.323, 16.015], [-0.249, 1.599, 16.033], [-9.492, 10.845, 16.021], [-1.729, 10.451, 16.165], [-4.113, 7.555, 16.16], [-8.797, 8.749, 17.607], [-4.116, 9.891, 17.647], [-3.268, 5.42, 17.64], [1.392, 6.557, 17.633], [-9.59, 13.209, 17.574], [-7.199, 11.499, 17.576], [-6.472, 7.05, 17.651], [-1.724, 8.131, 17.681], [-0.944, 3.713, 17.613], [-7.992, 15.894, 17.549], [-9.481, 10.922, 18.81], [-4.806, 12.031, 18.882], [-4.015, 7.591, 18.921], [-3.216, 3.16, 18.875], [1.494, 4.275, 18.829], [-6.533, 9.324, 18.842], [-1.808, 10.425, 18.921], [-1.022, 5.968, 18.9], [-0.255, 1.54, 18.847], [-7.31, 13.759, 18.81], [-8.737, 8.817, 20.371], [-4.016, 9.923, 20.423], [-3.24, 5.496, 20.423], [1.456, 6.607, 20.396], [-9.528, 13.264, 20.358], [-7.303, 11.41, 20.347], [-6.502, 6.964, 20.431], [-1.788, 8.068, 20.455], [-1.006, 3.635, 20.406], [-8.071, 15.837, 20.35], [-6.511, 9.29, 21.902], [-1.823, 10.405, 21.977], [-1.036, 5.982, 21.971], [-0.262, 1.547, 21.926], [-7.313, 13.737, 21.869], [-9.519, 10.903, 21.868], [-4.793, 12.015, 21.942], [-3.999, 7.587, 21.972], [-3.21, 3.154, 21.952], [1.464, 4.268, 21.898], [-8.761, 8.736, 23.152], [-4.091, 9.867, 23.183], [-3.309, 5.433, 23.213], [1.392, 6.527, 23.165], [-9.617, 13.206, 23.137], [-7.235, 11.444, 23.115], [-6.45, 7.027, 23.213], [-1.722, 8.111, 23.248], [-0.932, 3.711, 23.192], [-8.048, 15.904, 23.131]]}}, {"contact_face": "(100)", "contact_strains_percent": [4.3, -3.3], "area_angstrom2": 108.7, "formula": "Ge65Pd73Si65Ti40", "electron_barrier_eV": 0.7, "hole_barrier_eV": 0.34, "interface_energy_J_per_m2": 0.16, "k_mesh": [4, 2, 1], "largest_force_eV_per_angstrom": 0.108, "relaxation_settled": true, "thickest_mixed_layer_angstrom": 0.0, "contact_atoms": 113, "contact_atoms_over_3.6_angstrom_from_the_semiconductors": 73, "structure_from_the_learned_potential": {"lattice_angstrom": [[3.921, 5.545, 0.0], [-11.762, 11.089, 0.0], [4.291, 0.533, 41.025]], "species": ["Pd", "Pd", "Pd", "Pd", "Pd", "Pd", "Pd", "Pd", "Pd", "Pd", "Ti", "Ti", "Ti", "Ti", "Ti", "Ti", "Ti", "Ti", "Ti", "Ti", "Pd", "Pd", "Pd", "Pd", "Pd", "Pd", "Pd", "Pd", "Pd", "Pd", "Si", "Si", "Si", "Pd", "Ge", "Ge", "Si", "Ge", "Ge", "Si", "Ge", "Si", "Ge", "Ge", "Ge", "Ge", "Ge", "Si", "Si", "Si", "Si", "Si", "Si", "Si", "Ge", "Si", "Ge", "Ge", "Si", "Ge", "Ge", "Si", "Si", "Si", "Si", "Si", "Ge", "Ge", "Ge", "Ge", "Ge", "Si", "Si", "Si", "Si", "Si", "Ge", "Ge", "Ge", "Ge", "Ge", "Si", "Si", "Si", "Si", "Si", "Ge", "Ge", "Ge", "Ge", "Ge", "Si", "Si", "Si", "Si", "Si", "Ge", "Ge", "Ge", "Ge", "Ge", "Si", "Si", "Si", "Si", "Si", "Ge", "Ge", "Ge", "Ge", "Ge", "Si", "Si", "Si", "Si", "Si", "Ge", "Ge", "Ge", "Ge", "Ge", "Si", "Si", "Si", "Si", "Si", "Ge", "Ge", "Ge", "Ge", "Ge", "Ge", "Ge", "Si", "Si", "Ge", "Ge", "Ge", "Si", "Si", "Si", "Si", "Ge", "Si", "Si", "Si", "Ge", "Si", "Ge", "Ge", "Ge", "Ge", "Si", "Ge", "Ge", "Si", "Ge", "Ge", "Si", "Pd", "Si", "Si", "Pd", "Pd", "Pd", "Pd", "Pd", "Pd", "Pd", "Pd", "Pd", "Pd", "Pd", "Ti", "Ti", "Ti", "Ti", "Ti", "Ti", "Ti", "Ti", "Ti", "Ti", "Pd", "Pd", "Pd", "Pd", "Pd", "Pd", "Pd", "Pd", "Pd", "Pd", "Pd", "Pd", "Pd", "Pd", "Pd", "Pd", "Pd", "Pd", "Pd", "Pd", "Ti", "Ti", "Ti", "Ti", "Ti", "Ti", "Ti", "Ti", "Ti", "Ti", "Pd", "Pd", "Pd", "Pd", "Pd", "Pd", "Pd", "Pd", "Pd", "Pd", "Ti", "Ti", "Ti", "Ti", "Ti", "Ti", "Ti", "Ti", "Ti", "Ti", "Pd", "Pd", "Pd", "Pd", "Pd", "Pd", "Pd", "Pd", "Pd", "Pd"], "cartesian_positions_angstrom": [[-3.732, 7.664, -16.193], [1.724, 4.343, -16.156], [-2.108, 10.307, -16.177], [-0.593, 1.428, -16.141], [-2.93, 3.187, -16.158], [-1.28, 5.818, -16.143], [-9.142, 10.933, -16.066], [-7.46, 13.536, -16.046], [-4.635, 12.133, -16.053], [-6.808, 9.263, -16.043], [-6.113, 7.049, -15.028], [-3.648, 5.395, -15.028], [-9.907, 13.158, -14.983], [-7.714, 15.816, -14.959], [-1.492, 8.083, -14.971], [-4.318, 9.86, -14.914], [1.088, 6.469, -14.819], [-0.76, 3.667, -14.737], [-8.995, 8.722, -14.573], [-6.982, 11.451, -14.546], [-0.322, 1.273, -13.408], [-3.346, 3.412, -13.42], [-9.57, 11.187, -13.351], [1.845, 4.345, -13.394], [-1.669, 5.776, -13.377], [-4.084, 12.081, -13.349], [-7.852, 13.576, -13.262], [-6.286, 9.055, -13.273], [-3.742, 7.749, -13.291], [-2.042, 10.097, -13.259], [-5.87, 6.935, -12.204], [-10.111, 13.312, -12.133], [-1.474, 7.917, -12.139], [0.67, 6.598, -12.15], [-7.705, 15.764, -12.053], [-3.812, 5.372, -12.059], [-8.074, 9.941, -12.004], [-4.299, 9.975, -11.994], [-5.691, 13.497, -11.958], [-1.574, 2.655, -11.937], [0.052, 4.285, -11.636], [-7.894, 11.04, -9.899], [-9.812, 12.489, -9.845], [-5.947, 6.797, -9.787], [2.05, 6.98, -9.779], [-5.903, 12.379, -9.769], [-1.886, 7.115, -9.799], [-7.809, 16.615, -9.784], [-3.99, 10.942, -9.776], [-3.831, 5.701, -9.707], [0.034, 5.664, -9.67], [-5.952, 8.281, -7.892], [-9.796, 13.858, -7.877], [-5.894, 13.823, -7.861], [-7.881, 9.695, -7.894], [-1.912, 2.807, -7.831], [-3.847, 4.2, -7.834], [-7.832, 15.214, -7.848], [-1.915, 8.405, -7.82], [0.041, 4.181, -7.786], [-3.968, 9.626, -7.809], [-7.852, 11.07, -5.906], [-3.903, 5.58, -5.874], [-3.946, 11.07, -5.885], [-11.751, 11.08, -5.892], [0.019, 5.569, -5.85], [-5.894, 12.464, -5.88], [-1.933, 6.96, -5.89], [-5.905, 6.919, -5.9], [-9.797, 12.476, -5.899], [1.986, 6.94, -5.882], [-5.881, 13.861, -3.921], [-1.96, 8.317, -3.921], [-5.881, 8.317, -3.921], [-9.802, 13.861, -3.921], [-1.96, 2.772, -3.921], [-7.841, 9.703, -3.921], [-3.921, 4.158, -3.921], [-3.921, 9.703, -3.921], [-7.841, 15.248, -3.921], [0.0, 4.158, -3.921], [-7.841, 11.089, -1.96], [-3.921, 5.545, -1.96], [-3.921, 11.089, -1.96], [0.0, 0.0, -1.96], [0.0, 5.545, -1.96], [-5.881, 12.475, -1.96], [-1.96, 6.931, -1.96], [-5.881, 6.931, -1.96], [-9.802, 12.475, -1.96], [1.96, 6.931, -1.96], [-5.881, 13.861, 0.0], [-1.96, 8.317, 0.0], [-5.881, 8.317, 0.0], [-9.802, 13.861, 0.0], [-1.96, 2.772, 0.0], [-7.841, 9.703, 0.0], [-3.921, 4.158, 0.0], [-3.921, 9.703, 0.0], [-7.841, 15.248, 0.0], [0.0, 4.158, 0.0], [-7.841, 11.089, 1.96], [-3.921, 5.545, 1.96], [-3.921, 11.089, 1.96], [-11.762, 11.089, 1.96], [0.0, 5.545, 1.96], [-5.881, 12.475, 1.96], [-1.96, 6.931, 1.96], [-5.881, 6.931, 1.96], [-9.802, 12.475, 1.96], [1.96, 6.931, 1.96], [-5.881, 13.861, 3.921], [-1.96, 8.317, 3.921], [-5.881, 8.317, 3.921], [1.96, 2.772, 3.921], [-1.96, 2.772, 3.921], [-7.841, 9.703, 3.921], [-3.921, 4.158, 3.921], [-3.921, 9.703, 3.921], [-7.841, 15.248, 3.921], [0.0, 4.158, 3.921], [-7.823, 11.127, 5.873], [-3.916, 5.532, 5.904], [-3.9, 11.103, 5.875], [-11.798, 11.065, 5.886], [-0.026, 5.53, 5.874], [-5.846, 12.502, 5.891], [-1.97, 6.943, 5.915], [-5.862, 6.942, 5.876], [-9.824, 12.446, 5.889], [1.932, 6.914, 5.882], [-0.026, 4.057, 7.768], [-7.889, 15.15, 7.797], [-5.872, 8.406, 7.782], [-5.837, 13.946, 7.822], [-3.924, 4.132, 7.879], [-3.902, 9.76, 7.86], [-7.804, 9.796, 7.863], [-1.975, 8.325, 7.908], [-1.995, 2.702, 7.881], [-9.847, 13.762, 7.899], [-0.051, 5.424, 9.705], [-5.851, 7.047, 9.713], [-3.924, 11.236, 9.777], [-3.952, 5.597, 9.783], [-7.888, 16.419, 9.789], [1.948, 6.771, 9.793], [-7.744, 11.247, 9.811], [-5.833, 12.711, 9.838], [-1.948, 6.889, 9.839], [-9.887, 12.323, 9.867], [-0.073, 3.853, 11.59], [-5.801, 8.389, 11.782], [-4.138, 10.002, 11.854], [-7.892, 15.286, 11.964], [-1.758, 2.297, 11.997], [-4.222, 4.937, 12.081], [-7.352, 10.668, 12.108], [-5.856, 13.75, 12.114], [0.562, 6.088, 12.213], [-1.612, 7.357, 12.217], [-10.271, 12.77, 12.232], [-6.47, 6.262, 12.322], [-7.961, 12.926, 13.35], [-9.686, 10.532, 13.354], [-7.644, 8.568, 13.356], [-3.984, 7.127, 13.341], [1.743, 3.787, 13.36], [-1.884, 5.221, 13.363], [-0.491, 0.744, 13.367], [-5.366, 11.668, 13.387], [-2.278, 9.372, 13.386], [0.34, 8.464, 13.403], [-4.801, 9.249, 14.711], [-1.068, 3.107, 14.753], [0.743, 5.915, 14.814], [-6.663, 6.458, 14.86], [-7.409, 10.879, 14.96], [-10.241, 12.58, 14.998], [-4.045, 4.878, 14.985], [-8.076, 15.326, 15.022], [-1.864, 7.479, 15.027], [-5.645, 13.651, 15.063], [-7.18, 8.624, 16.145], [1.317, 3.773, 16.143], [2.955, 6.426, 16.143], [-4.954, 11.439, 16.157], [-4.25, 7.144, 16.145], [-2.601, 9.74, 16.144], [0.618, 8.178, 16.151], [-1.686, 5.214, 16.16], [-8.007, 13.064, 16.233], [-9.625, 10.382, 16.23], [-6.518, 6.475, 17.733], [-7.27, 10.922, 17.765], [-8.06, 15.375, 17.752], [-0.964, 3.133, 17.726], [-1.802, 7.592, 17.706], [-4.123, 4.779, 17.697], [-4.913, 9.21, 17.766], [-5.638, 13.612, 17.767], [-10.382, 12.532, 17.745], [0.593, 5.901, 17.712], [-2.479, 9.758, 18.972], [-7.179, 8.65, 19.005], [-7.959, 13.092, 19.03], [3.003, 6.439, 18.994], [-1.686, 5.317, 18.96], [-4.211, 7.026, 18.981], [-4.977, 11.453, 19.017], [-9.684, 10.358, 19.02], [1.294, 3.718, 18.969], [0.502, 8.154, 18.958], [-4.19, 4.703, 20.515], [-4.959, 9.117, 20.553], [-5.744, 13.556, 20.561], [-10.457, 12.451, 20.532], [0.516, 5.81, 20.5], [-6.422, 6.56, 20.536], [-7.195, 10.971, 20.563], [-7.98, 15.412, 20.552], [-0.93, 3.226, 20.514], [-1.719, 7.662, 20.512], [-4.207, 7.037, 22.087], [-4.972, 11.459, 22.095], [-9.677, 10.348, 22.083], [1.31, 3.698, 22.045], [0.499, 8.152, 22.036], [-2.477, 9.77, 22.063], [-7.157, 8.647, 22.116], [-7.952, 13.065, 22.102], [3.009, 6.42, 22.071], [-1.696, 5.329, 22.038], [-4.124, 4.795, 23.33], [-4.858, 9.225, 23.353], [-5.628, 13.609, 23.363], [-10.397, 12.535, 23.311], [0.598, 5.874, 23.291], [-6.485, 6.458, 23.326], [-7.241, 10.894, 23.38], [-8.032, 15.323, 23.336], [-0.986, 3.15, 23.308], [-1.827, 7.623, 23.321]]}, "structure_relaxed_in_r2scan": {"lattice_angstrom": [[3.921, 5.545, 0.0], [-11.762, 11.089, 0.0], [4.293, 0.543, 40.996]], "species": ["Pd", "Pd", "Pd", "Pd", "Pd", "Pd", "Pd", "Pd", "Pd", "Pd", "Ti", "Ti", "Ti", "Ti", "Ti", "Ti", "Ti", "Ti", "Ti", "Ti", "Pd", "Pd", "Pd", "Pd", "Pd", "Pd", "Pd", "Pd", "Pd", "Pd", "Si", "Si", "Si", "Pd", "Ge", "Ge", "Si", "Ge", "Ge", "Si", "Ge", "Si", "Ge", "Ge", "Ge", "Ge", "Ge", "Si", "Si", "Si", "Si", "Si", "Si", "Si", "Ge", "Si", "Ge", "Ge", "Si", "Ge", "Ge", "Si", "Si", "Si", "Si", "Si", "Ge", "Ge", "Ge", "Ge", "Ge", "Si", "Si", "Si", "Si", "Si", "Ge", "Ge", "Ge", "Ge", "Ge", "Si", "Si", "Si", "Si", "Si", "Ge", "Ge", "Ge", "Ge", "Ge", "Si", "Si", "Si", "Si", "Si", "Ge", "Ge", "Ge", "Ge", "Ge", "Si", "Si", "Si", "Si", "Si", "Ge", "Ge", "Ge", "Ge", "Ge", "Si", "Si", "Si", "Si", "Si", "Ge", "Ge", "Ge", "Ge", "Ge", "Si", "Si", "Si", "Si", "Si", "Ge", "Ge", "Ge", "Ge", "Ge", "Ge", "Ge", "Si", "Si", "Ge", "Ge", "Ge", "Si", "Si", "Si", "Si", "Ge", "Si", "Si", "Si", "Ge", "Si", "Ge", "Ge", "Ge", "Ge", "Si", "Ge", "Ge", "Si", "Ge", "Ge", "Si", "Pd", "Si", "Si", "Pd", "Pd", "Pd", "Pd", "Pd", "Pd", "Pd", "Pd", "Pd", "Pd", "Pd", "Ti", "Ti", "Ti", "Ti", "Ti", "Ti", "Ti", "Ti", "Ti", "Ti", "Pd", "Pd", "Pd", "Pd", "Pd", "Pd", "Pd", "Pd", "Pd", "Pd", "Pd", "Pd", "Pd", "Pd", "Pd", "Pd", "Pd", "Pd", "Pd", "Pd", "Ti", "Ti", "Ti", "Ti", "Ti", "Ti", "Ti", "Ti", "Ti", "Ti", "Pd", "Pd", "Pd", "Pd", "Pd", "Pd", "Pd", "Pd", "Pd", "Pd", "Ti", "Ti", "Ti", "Ti", "Ti", "Ti", "Ti", "Ti", "Ti", "Ti", "Pd", "Pd", "Pd", "Pd", "Pd", "Pd", "Pd", "Pd", "Pd", "Pd"], "cartesian_positions_angstrom": [[-3.731, 7.661, -16.198], [1.771, 4.324, -16.16], [-2.14, 10.288, -16.183], [-0.585, 1.403, -16.134], [-2.918, 3.19, -16.15], [-1.347, 5.815, -16.165], [-9.146, 10.931, -16.063], [-7.488, 13.54, -16.033], [-4.576, 12.124, -16.07], [-6.795, 9.24, -16.03], [-6.105, 7.038, -15.026], [-3.682, 5.381, -15.031], [-9.901, 13.149, -14.978], [-7.716, 15.802, -14.912], [-1.498, 8.071, -14.966], [-4.336, 9.858, -14.908], [1.071, 6.452, -14.842], [-0.764, 3.663, -14.717], [-8.983, 8.71, -14.556], [-6.975, 11.442, -14.526], [-0.295, 1.287, -13.397], [-3.39, 3.401, -13.395], [-9.566, 11.18, -13.346], [1.852, 4.316, -13.395], [-1.685, 5.773, -13.401], [-4.113, 12.077, -13.346], [-7.824, 13.551, -13.238], [-6.288, 9.05, -13.256], [-3.761, 7.763, -13.301], [-2.076, 10.114, -13.275], [-5.89, 6.938, -12.196], [-10.072, 13.297, -12.144], [-1.465, 7.896, -12.156], [0.695, 6.533, -12.254], [-7.758, 15.773, -12.051], [-3.825, 5.39, -12.071], [-8.04, 9.99, -11.997], [-4.297, 9.948, -12.005], [-5.677, 13.602, -11.935], [-1.61, 2.653, -11.936], [0.046, 4.243, -11.592], [-7.874, 11.063, -9.878], [-9.818, 12.496, -9.844], [-5.95, 6.787, -9.779], [2.032, 6.998, -9.762], [-5.887, 12.416, -9.769], [-1.863, 7.125, -9.811], [-7.822, 16.629, -9.782], [-3.987, 10.929, -9.78], [-3.82, 5.707, -9.702], [0.041, 5.646, -9.642], [-5.949, 8.279, -7.878], [-9.794, 13.86, -7.861], [-5.883, 13.844, -7.844], [-7.864, 9.71, -7.881], [-1.919, 2.807, -7.8], [-3.846, 4.206, -7.826], [-7.836, 15.224, -7.848], [-1.911, 8.408, -7.815], [0.037, 4.18, -7.768], [-3.971, 9.627, -7.801], [-7.848, 11.077, -5.898], [-3.903, 5.58, -5.875], [-3.947, 11.069, -5.882], [-11.751, 11.077, -5.891], [0.018, 5.566, -5.844], [-5.89, 12.472, -5.879], [-1.933, 6.962, -5.891], [-5.905, 6.918, -5.897], [-9.796, 12.476, -5.895], [1.985, 6.934, -5.872], [-5.881, 13.861, -3.921], [-1.96, 8.317, -3.921], [-5.881, 8.317, -3.921], [-9.802, 13.861, -3.921], [-1.96, 2.772, -3.921], [-7.841, 9.703, -3.921], [-3.921, 4.158, -3.921], [-3.921, 9.703, -3.921], [-7.841, 15.248, -3.921], [0.0, 4.158, -3.921], [-7.841, 11.089, -1.96], [-3.921, 5.545, -1.96], [-3.921, 11.089, -1.96], [0.0, 0.0, -1.96], [0.0, 5.545, -1.96], [-5.881, 12.475, -1.96], [-1.96, 6.931, -1.96], [-5.881, 6.931, -1.96], [-9.802, 12.475, -1.96], [1.96, 6.931, -1.96], [-5.881, 13.861, 0.0], [-1.96, 8.317, 0.0], [-5.881, 8.317, 0.0], [-9.802, 13.861, 0.0], [-1.96, 2.772, 0.0], [-7.841, 9.703, 0.0], [-3.921, 4.158, 0.0], [-3.921, 9.703, 0.0], [-7.841, 15.248, 0.0], [0.0, 4.158, 0.0], [-7.841, 11.089, 1.96], [-3.921, 5.545, 1.96], [-3.921, 11.089, 1.96], [-11.762, 11.089, 1.96], [0.0, 5.545, 1.96], [-5.881, 12.475, 1.96], [-1.96, 6.931, 1.96], [-5.881, 6.931, 1.96], [-9.802, 12.475, 1.96], [1.96, 6.931, 1.96], [-5.881, 13.861, 3.921], [-1.96, 8.317, 3.921], [-5.881, 8.317, 3.921], [1.96, 2.772, 3.921], [-1.96, 2.772, 3.921], [-7.841, 9.703, 3.921], [-3.921, 4.158, 3.921], [-3.921, 9.703, 3.921], [-7.841, 15.248, 3.921], [0.0, 4.158, 3.921], [-7.822, 11.125, 5.876], [-3.918, 5.533, 5.902], [-3.903, 11.103, 5.863], [-11.798, 11.061, 5.883], [-0.019, 5.528, 5.867], [-5.848, 12.504, 5.889], [-1.967, 6.94, 5.911], [-5.866, 6.94, 5.866], [-9.823, 12.441, 5.886], [1.936, 6.915, 5.875], [-0.009, 4.069, 7.758], [-7.894, 15.149, 7.79], [-5.875, 8.396, 7.761], [-5.83, 13.951, 7.813], [-3.924, 4.141, 7.872], [-3.902, 9.745, 7.827], [-7.798, 9.802, 7.863], [-1.965, 8.32, 7.893], [-1.987, 2.721, 7.852], [-9.846, 13.754, 7.89], [-0.032, 5.428, 9.687], [-5.86, 7.047, 9.699], [-3.918, 11.212, 9.722], [-3.949, 5.59, 9.793], [-7.896, 16.421, 9.777], [1.948, 6.8, 9.769], [-7.734, 11.257, 9.811], [-5.817, 12.714, 9.834], [-1.935, 6.892, 9.847], [-9.897, 12.315, 9.872], [-0.078, 3.859, 11.568], [-5.79, 8.376, 11.764], [-4.164, 10.04, 11.83], [-7.897, 15.288, 11.97], [-1.736, 2.287, 12.005], [-4.225, 4.96, 12.114], [-7.362, 10.672, 12.125], [-5.846, 13.736, 12.121], [0.602, 6.05, 12.311], [-1.603, 7.348, 12.233], [-10.28, 12.789, 12.25], [-6.503, 6.304, 12.477], [-7.946, 12.943, 13.356], [-9.704, 10.51, 13.37], [-7.664, 8.588, 13.36], [-3.982, 7.144, 13.341], [1.762, 3.785, 13.378], [-1.873, 5.227, 13.382], [-0.482, 0.729, 13.375], [-5.372, 11.686, 13.398], [-2.284, 9.37, 13.362], [0.348, 8.459, 13.394], [-4.777, 9.254, 14.704], [-1.071, 3.102, 14.758], [0.738, 5.886, 14.853], [-6.656, 6.495, 14.933], [-7.406, 10.883, 14.962], [-10.246, 12.579, 14.998], [-4.067, 4.879, 14.97], [-8.067, 15.323, 15.025], [-1.838, 7.48, 15.023], [-5.649, 13.658, 15.072], [-7.227, 8.645, 16.172], [1.366, 3.75, 16.169], [2.961, 6.407, 16.154], [-4.967, 11.455, 16.169], [-4.193, 7.142, 16.162], [-2.599, 9.732, 16.142], [0.623, 8.181, 16.149], [-1.743, 5.216, 16.176], [-8.028, 13.048, 16.245], [-9.607, 10.4, 16.244], [-6.518, 6.479, 17.755], [-7.261, 10.922, 17.784], [-8.039, 15.362, 17.769], [-0.956, 3.136, 17.733], [-1.78, 7.592, 17.713], [-4.146, 4.772, 17.703], [-4.922, 9.208, 17.777], [-5.66, 13.623, 17.779], [-10.401, 12.533, 17.758], [0.585, 5.889, 17.721], [-2.476, 9.744, 18.973], [-7.173, 8.647, 19.024], [-7.96, 13.085, 19.04], [3.008, 6.427, 18.997], [-1.686, 5.31, 18.958], [-4.218, 7.032, 18.981], [-4.989, 11.464, 19.021], [-9.684, 10.368, 19.026], [1.284, 3.726, 18.979], [0.503, 8.162, 18.957], [-4.185, 4.699, 20.502], [-4.951, 9.13, 20.547], [-5.741, 13.558, 20.556], [-10.453, 12.463, 20.528], [0.509, 5.816, 20.49], [-6.419, 6.551, 20.534], [-7.189, 10.978, 20.564], [-7.967, 15.409, 20.55], [-0.927, 3.222, 20.505], [-1.714, 7.668, 20.502], [-4.211, 7.044, 22.06], [-4.976, 11.472, 22.087], [-9.677, 10.361, 22.072], [1.302, 3.713, 22.034], [0.495, 8.156, 22.023], [-2.461, 9.762, 22.051], [-7.136, 8.646, 22.104], [-7.942, 13.062, 22.097], [3.018, 6.412, 22.052], [-1.703, 5.32, 22.014], [-4.13, 4.8, 23.299], [-4.84, 9.22, 23.323], [-5.634, 13.619, 23.339], [-10.404, 12.531, 23.288], [0.568, 5.876, 23.262], [-6.485, 6.465, 23.302], [-7.219, 10.887, 23.362], [-8.014, 15.325, 23.318], [-0.976, 3.151, 23.281], [-1.816, 7.616, 23.291]]}}], "notes_on_the_results": {"notes": ["the search could add or remove atoms at the chemical potentials given, as if from a reservoir, and the interface energy includes what that gained; had the two crystals been their only source, with pure elements left over, the same cells would give 0.54 J/m², or less if those elements reacted in turn"]}, "run_times": ["structure search with the learned potential PET-MAD, 2 runs (240 to 243 atoms): 1,261 to 1,306 s each on 16 vCPUs (AMD EPYC).", "r²SCAN relaxation in our DFT code, 2 runs (240 to 243 atoms): 301 to 332 s each on 60 vCPUs (AMD EPYC).", "r²SCAN single point in our DFT code (240 atoms): 741 s on 60 vCPUs (AMD EPYC).", "r²SCAN single point in our DFT code (243 atoms): 638 s on 60 vCPUs (Intel Xeon)."]}